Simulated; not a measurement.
{"material": "amorphous Si₁O₀.₈N₀.₈ on SiGe₃", "family": "amorphous insulators on silicon, germanium and other cubic channels", "design": {"channel": "SiGe3", "host": "Si", "guest": null, "share": 0.4, "nitrogen": 0.5}, "what": "one periodic stack of amorphous Si₁O₀.₈N₀.₈ and SiGe₃(001), with two interfaces", "formula": "Ge64N52O52Si81", "method": "A stack is periodic, with two abrupt interfaces on SiGe₃(001), and has no native oxide, interlayer, hydrogen or fixed charge. The insulator has just enough extra anions to take the electrons of the faces' cut bonds. The channel is an unstrained, ordered cell of eight atoms, and not a random alloy. The insulator was melted and quenched between the faces by the learned potential PET-MAD, with every mass set to 25 u, under restraints that keep the channel whole, its back bonds free of anions, the anions apart and the film unpolarised. Then r²SCAN relaxed it for up to about eight steps at one k-point, with the channel's inner planes held, and lined up the two sides by the potentials at their atoms. The insulator's edges are medians over 5 cells of the glass alone, which PET-MAD quenched and r²SCAN relaxed. They are from PBE0 with 1/ε∞ of exact exchange, in one snapshot of PET-MAD's zero-point and 300 K vibrations. The channel's edges are HSE06's at r²SCAN's lattice, with the valence edge raised as spin–orbit coupling raises r²SCAN's. The code is our DFT code, but for the channel's lattice and spin–orbit shift and the glass's ε∞, which are VASP's.", "check_against_measurements": {"summary": "This method failed its check, against internal photoemission from one group on 12 channels and photoemission from seven groups on silicon. Between channels, a change in the insulator's conduction edge over the channel's valence edge was 0.68 eV off (root mean square), where 0.5 was allowed and predicting no change gives 0.70. A change of insulator was 0.69 eV off for electrons, against 0.64, and 0.87 for holes, against 0.92. Without silica, both were about twice as far off as predicting no change. Against internal photoemission, the conduction edges of insulators other than silica lay 0.5 eV too low on silicon, on average, and 0.5 eV too high on germanium. Barriers for holes were 0.7 eV too high on average, and Al₂O₃'s and HfO₂'s on silicon 0.9 to 2.3 eV too high. Nine of the alloy channels weren't compared, SiGe among them. The channel's gap, which the barrier for electrons subtracts, is unchecked, as are the density, the permittivity and the bonds.", "properties": {}}, "caveats": ["The potential feels no long-range field, and it sets where the ions near the interface end up, and so the interface's dipole. Melting eight pairs again in r²SCAN moved their mean barriers by up to 0.7 eV, and the standard errors leave that out.", "A stack has a gap if r²SCAN gives it over 0.3 eV at its one k-point. The others are averaged in, and the mean is unsound if they are the majority.", "By our own rule, a cell is partly crystallised if its cations' strongest Bragg peak is over half a perfect crystal's. Glassy ones have 0.15 to 0.4 of it, and some lie between.", "The hybrid's gaps of these glasses can miss those of real films by about 2 eV either way. Silica's is 9.9 eV against a measured 8.9 (Afanas'ev and Stesmans, 2000)."], "this_stack": {"electron_barrier_ev": null, "hole_barrier_ev": null, "r2scan_gap_at_one_k_point_ev": 0.019}, "mean_of_all_stacks": {"electron_barrier_ev": null, "hole_barrier_ev": null, "percent_with_a_gap": 10.0}, "partly_crystallised": false, "strongest_bragg_peak_of_the_cations": 0.185, "mean_atom_of_the_channel_faces": {"bonds_to_insulator_anions": 1.875, "bonds_to_insulator_cations": 0.5, "bonds_along_the_face": 0.0, "share_with_under_four_bonds": 0.062}, "largest_force_left_ev_angstrom": 0.047, "quench_ps": 13.8, "structure_from_learned_potential": {"lattice_angstrom": [[11.229, 0.0, 0.0], [0.0, 11.229, 0.0], [0.0, 0.0, 32.715]], "sites_fractional": [["Ge", 0.9655, 0.9707, 0.4236], ["Ge", 0.2731, 0.2712, 0.4294], ["Ge", 0.012, 0.4878, 0.423], ["Ge", 0.2691, 0.7605, 0.4292], ["Ge", 0.5202, 0.9826, 0.4395], ["Ge", 0.768, 0.2898, 0.4283], ["Ge", 0.4784, 0.5023, 0.4298], ["Ge", 0.7678, 0.7482, 0.4291], ["Ge", 0.3902, 0.1142, 0.3916], ["Ge", 0.3694, 0.6271, 0.3817], ["Ge", 0.8595, 0.1251, 0.3848], ["Ge", 0.8856, 0.6261, 0.3839], ["Si", 0.1386, 0.3696, 0.3819], ["Si", 0.1329, 0.8843, 0.3875], ["Si", 0.6233, 0.3918, 0.3874], ["Si", 0.6325, 0.8748, 0.3865], ["Si", 0.2551, 0.0066, 0.3454], ["Si", 0.2495, 0.4981, 0.3413], ["Si", 0.7442, 0.9976, 0.3425], ["Si", 0.7523, 0.504, 0.344], ["Ge", 0.0003, 0.2472, 0.3441], ["Ge", 0.0103, 0.7558, 0.3438], ["Ge", 0.5039, 0.2519, 0.3464], ["Ge", 0.5059, 0.7541, 0.3436], ["Ge", 0.1264, 0.1236, 0.3003], ["Ge", 0.3736, 0.3764, 0.3003], ["Ge", 0.1264, 0.6236, 0.3003], ["Ge", 0.3736, 0.8764, 0.3003], ["Ge", 0.6264, 0.1236, 0.3003], ["Ge", 0.8736, 0.3764, 0.3003], ["Ge", 0.6264, 0.6236, 0.3003], ["Ge", 0.8736, 0.8764, 0.3003], ["Ge", 0.0014, 0.9986, 0.2565], ["Ge", 0.2486, 0.2514, 0.2565], ["Ge", 0.0014, 0.4986, 0.2565], ["Ge", 0.2486, 0.7514, 0.2565], ["Ge", 0.5014, 0.9986, 0.2565], ["Ge", 0.7486, 0.2514, 0.2565], ["Ge", 0.5014, 0.4986, 0.2565], ["Ge", 0.7486, 0.7514, 0.2565], ["Ge", 0.3736, 0.1236, 0.2136], ["Ge", 0.3736, 0.6236, 0.2136], ["Ge", 0.8736, 0.1236, 0.2136], ["Ge", 0.8736, 0.6236, 0.2136], ["Si", 0.1264, 0.3764, 0.2136], ["Si", 0.1264, 0.8764, 0.2136], ["Si", 0.6264, 0.3764, 0.2136], ["Si", 0.6264, 0.8764, 0.2136], ["Si", 0.2486, 0.9986, 0.1716], ["Si", 0.2486, 0.4986, 0.1716], ["Si", 0.7486, 0.9986, 0.1716], ["Si", 0.7486, 0.4986, 0.1716], ["Ge", 0.0014, 0.2514, 0.1716], ["Ge", 0.0014, 0.7514, 0.1716], ["Ge", 0.5014, 0.2514, 0.1716], ["Ge", 0.5014, 0.7514, 0.1716], ["Ge", 0.1264, 0.1236, 0.1287], ["Ge", 0.3736, 0.3764, 0.1287], ["Ge", 0.1264, 0.6236, 0.1287], ["Ge", 0.3736, 0.8764, 0.1287], ["Ge", 0.6264, 0.1236, 0.1287], ["Ge", 0.8736, 0.3764, 0.1287], ["Ge", 0.6264, 0.6236, 0.1287], ["Ge", 0.8736, 0.8764, 0.1287], ["Ge", 0.0101, 0.9946, 0.0844], ["Ge", 0.249, 0.2534, 0.08], ["Ge", 0.9945, 0.5004, 0.0829], ["Ge", 0.2514, 0.7523, 0.0861], ["Ge", 0.4986, 0.0053, 0.0816], ["Ge", 0.7463, 0.2563, 0.0835], ["Ge", 0.5041, 0.495, 0.0857], ["Ge", 0.7506, 0.7532, 0.0862], ["Ge", 0.3976, 0.1461, 0.032], ["Ge", 0.3619, 0.6072, 0.0472], ["Ge", 0.8716, 0.1174, 0.0464], ["Ge", 0.8815, 0.6439, 0.0402], ["Si", 0.1072, 0.3717, 0.0377], ["Si", 0.1598, 0.8948, 0.0413], ["Si", 0.637, 0.3963, 0.0389], ["Si", 0.6265, 0.8726, 0.0436], ["Si", 0.2479, 0.0451, 0.9912], ["Si", 0.2271, 0.5048, 0.0006], ["Si", 0.7734, 0.9732, 0.0056], ["Si", 0.7247, 0.5547, 0.9985], ["Ge", 0.9888, 0.2186, 0.9942], ["Ge", 0.0613, 0.7441, 0.0029], ["Ge", 0.5527, 0.2696, 0.9863], ["Ge", 0.499, 0.7285, 0.0092], ["N", 0.8601, 0.9124, 0.6443], ["N", 0.9694, 0.0415, 0.474], ["O", 0.4928, 0.0152, 0.9037], ["O", 0.1075, 0.5376, 0.4646], ["O", 0.5035, 0.3854, 0.6455], ["Si", 0.741, 0.4979, 0.841], ["O", 0.9983, 0.2512, 0.5067], ["N", 0.9841, 0.0057, 0.9131], ["Si", 0.0749, 0.9698, 0.5615], ["N", 0.7998, 0.0875, 0.6076], ["O", 0.7373, 0.9211, 0.5106], ["O", 0.0091, 0.75, 0.6041], ["O", 0.8105, 0.5325, 0.9596], ["Si", 0.3746, 0.7064, 0.7925], ["Si", 0.8373, 0.5385, 0.6405], ["Si", 0.738, 0.1831, 0.9533], ["O", 0.4935, 0.3411, 0.5175], ["Si", 0.6493, 0.8359, 0.5382], ["N", 0.0608, 0.8185, 0.8459], ["Si", 0.6527, 0.5961, 0.506], ["N", 0.9986, 0.5487, 0.7444], ["O", 0.895, 0.2766, 0.5804], ["Si", 0.1113, 0.6616, 0.9305], ["N", 0.4705, 0.2488, 0.7791], ["Si", 0.7372, 0.22, 0.8309], ["N", 0.8647, 0.95, 0.8034], ["Si", 0.6356, 0.3658, 0.667], ["N", 0.2667, 0.0275, 0.9373], ["N", 0.2595, 0.4341, 0.6327], ["O", 0.6061, 0.5445, 0.8353], ["O", 0.4233, 0.0231, 0.7985], ["O", 0.0677, 0.5646, 0.826], ["Si", 0.1981, 0.883, 0.8307], ["N", 0.3592, 0.4019, 0.4541], ["N", 0.7461, 0.2773, 0.4854], ["O", 0.5572, 0.6567, 0.6191], ["N", 0.1341, 0.978, 0.7959], ["N", 0.7175, 0.7564, 0.8374], ["Si", 0.717, 0.8012, 0.8883], ["Si", 0.9511, 0.6949, 0.7297], ["N", 0.4201, 0.5794, 0.684], ["Si", 0.8924, 0.3389, 0.4924], ["O", 0.1706, 0.8615, 0.5646], ["O", 0.2852, 0.423, 0.9652], ["O", 0.0444, 0.03, 0.6053], ["O", 0.5116, 0.8204, 0.5169], ["Si", 0.5189, 0.9292, 0.6801], ["O", 0.1904, 0.6563, 0.8892], ["Si", 0.1354, 0.6831, 0.8428], ["Si", 0.9659, 0.5186, 0.795], ["Si", 0.9359, 0.8731, 0.9358], ["N", 0.7214, 0.4955, 0.6726], ["O", 0.7071, 0.0474, 0.9696], ["Si", 0.6079, 0.2818, 0.7559], ["Si", 0.738, 0.8992, 0.8201], ["O", 0.4384, 0.5367, 0.9177], ["N", 0.2783, 0.701, 0.4832], ["N", 0.6024, 0.1418, 0.8399], ["O", 0.832, 0.5605, 0.8082], ["Si", 0.859, 0.608, 0.9201], ["N", 0.3481, 0.1541, 0.8597], ["N", 0.0601, 0.7964, 0.9484], ["N", 0.8003, 0.6848, 0.6311], ["O", 0.9178, 0.4466, 0.5241], ["O", 0.7161, 0.2922, 0.6356], ["N", 0.6643, 0.8654, 0.5894], ["Si", 0.728, 0.9612, 0.6231], ["N", 0.8814, 0.3315, 0.7162], ["Si", 0.9864, 0.4427, 0.7074], ["N", 0.8821, 0.8492, 0.4517], ["O", 0.6272, 0.9944, 0.6576], ["N", 0.082, 0.4242, 0.59], ["Si", 0.2194, 0.2421, 0.8666], ["Si", 0.9286, 0.0451, 0.6347], ["O", 0.6042, 0.2743, 0.7058], ["Si", 0.9402, 0.4122, 0.5718], ["O", 0.284, 0.3624, 0.8878], ["N", 0.4313, 0.8337, 0.6597], ["O", 0.467, 0.733, 0.83], ["O", 0.0893, 0.6561, 0.5336], ["N", 0.0923, 0.3323, 0.6901], ["N", 0.1094, 0.1106, 0.9817], ["N", 0.603, 0.5159, 0.7403], ["N", 0.6661, 0.4235, 0.7613], ["N", 0.8877, 0.2175, 0.9441], ["N", 0.5988, 0.6214, 0.9807], ["N", 0.6825, 0.6879, 0.5462], ["Si", 0.6913, 0.605, 0.7095], ["N", 0.3724, 0.3835, 0.7151], ["Si", 0.4967, 0.9319, 0.7691], ["Si", 0.3576, 0.2701, 0.7461], ["Si", 0.0747, 0.1372, 0.4932], ["O", 0.1326, 0.0721, 0.5327], ["O", 0.6077, 0.7154, 0.6947], ["Si", 0.4602, 0.1473, 0.8213], ["O", 0.4194, 0.8141, 0.761], ["N", 0.93, 0.371, 0.7951], ["N", 0.838, 0.764, 0.9172], ["O", 0.2612, 0.167, 0.7489], ["O", 0.5065, 0.9941, 0.7235], ["N", 0.5953, 0.7124, 0.8989], ["Si", 0.7659, 0.2277, 0.5957], ["Si", 0.68, 0.7109, 0.5995], ["O", 0.9917, 0.7732, 0.7688], ["O", 0.6773, 0.4661, 0.5249], ["N", 0.2731, 0.4882, 0.5326], ["N", 0.7098, 0.9479, 0.8743], ["Si", 0.4928, 0.6989, 0.6628], ["N", 0.7354, 0.2231, 0.7777], ["Si", 0.3715, 0.4086, 0.9255], ["N", 0.3732, 0.5717, 0.7737], ["O", 0.628, 0.9215, 0.7876], ["Si", 0.641, 0.3279, 0.5209], ["O", 0.1801, 0.181, 0.4625], ["O", 0.4298, 0.7507, 0.9595], ["Si", 0.3813, 0.4429, 0.6648], ["O", 0.2223, 0.6389, 0.5945], ["O", 0.879, 0.9008, 0.9824], ["Si", 0.1512, 0.1215, 0.7805], ["N", 0.1049, 0.188, 0.8978], ["O", 0.4733, 0.3136, 0.9399], ["Si", 0.8811, 0.9302, 0.4974], ["Si", 0.3523, 0.0295, 0.8932], ["Si", 0.4429, 0.5247, 0.7341], ["O", 0.8365, 0.4865, 0.5945], ["N", 0.1592, 0.6223, 0.9788], ["Si", 0.9925, 0.8822, 0.8024], ["Si", 0.9491, 0.1542, 0.896], ["Si", 0.1028, 0.4123, 0.6441], ["N", 0.8894, 0.1855, 0.8476], ["N", 0.02, 0.1686, 0.759], ["O", 0.7236, 0.3563, 0.846], ["O", 0.2887, 0.9274, 0.866], ["N", 0.904, 0.3799, 0.4425], ["O", 0.9984, 0.5782, 0.918], ["Si", 0.5883, 0.6826, 0.8469], ["N", 0.2429, 0.7464, 0.8128], ["N", 0.6962, 0.6442, 0.4608], ["Si", 0.5139, 0.6505, 0.9362], ["O", 0.4224, 0.8207, 0.4456], ["N", 0.998, 0.7449, 0.6858], ["O", 0.7921, 0.5419, 0.8841], ["Si", 0.3963, 0.4439, 0.5038], ["N", 0.4884, 0.579, 0.4894], ["Si", 0.182, 0.5924, 0.5024], ["Si", 0.43, 0.732, 0.4884], ["Si", 0.9921, 0.223, 0.7102], ["Si", 0.1222, 0.7291, 0.5761], ["Si", 0.6187, 0.0612, 0.8843], ["Si", 0.9224, 0.7743, 0.6444], ["Si", 0.9901, 0.2397, 0.8084], ["Si", 0.8106, 0.3502, 0.7613], ["O", 0.9665, 0.1246, 0.6745], ["O", 0.8044, 0.6667, 0.7299], ["O", 0.6857, 0.1722, 0.9076], ["N", 0.9776, 0.5011, 0.6592], ["O", 0.9536, 0.9131, 0.5402], ["N", 0.1428, 0.2342, 0.8197], ["Si", 0.1186, 0.0696, 0.9308], ["O", 0.6649, 0.2468, 0.5605], ["Si", 0.2198, 0.4946, 0.5846]]}, "structure_after_r2scan": {"lattice_angstrom": [[11.229, 0.0, 0.0], [0.0, 11.229, 0.0], [0.0, 0.0, 32.715]], "sites_fractional": [["Ge", 0.9603, 0.9679, 0.4245], ["Ge", 0.2671, 0.2651, 0.4302], ["Ge", 0.0059, 0.4814, 0.4236], ["Ge", 0.2643, 0.7558, 0.4287], ["Ge", 0.512, 0.9779, 0.4412], ["Ge", 0.7638, 0.2828, 0.4282], ["Ge", 0.4702, 0.4962, 0.4299], ["Ge", 0.7616, 0.7446, 0.4296], ["Ge", 0.3871, 0.1116, 0.3917], ["Ge", 0.366, 0.6232, 0.3818], ["Ge", 0.8573, 0.121, 0.3847], ["Ge", 0.8827, 0.6234, 0.3847], ["Si", 0.1346, 0.366, 0.3824], ["Si", 0.1283, 0.8835, 0.3885], ["Si", 0.621, 0.3882, 0.388], ["Si", 0.6284, 0.8733, 0.3873], ["Si", 0.2531, 0.0049, 0.3455], ["Si", 0.2464, 0.4943, 0.3413], ["Si", 0.7411, 0.9941, 0.3425], ["Si", 0.7503, 0.5023, 0.3441], ["Ge", 0.9975, 0.2449, 0.3439], ["Ge", 0.0079, 0.7537, 0.3442], ["Ge", 0.5009, 0.2501, 0.3463], ["Ge", 0.504, 0.7529, 0.3439], ["Ge", 0.1264, 0.1236, 0.3003], ["Ge", 0.3736, 0.3764, 0.3003], ["Ge", 0.1264, 0.6236, 0.3003], ["Ge", 0.3736, 0.8764, 0.3003], ["Ge", 0.6264, 0.1236, 0.3003], ["Ge", 0.8736, 0.3764, 0.3003], ["Ge", 0.6264, 0.6236, 0.3003], ["Ge", 0.8736, 0.8764, 0.3003], ["Ge", 0.0014, 0.9986, 0.2565], ["Ge", 0.2486, 0.2514, 0.2565], ["Ge", 0.0014, 0.4986, 0.2565], ["Ge", 0.2486, 0.7514, 0.2565], ["Ge", 0.5014, 0.9986, 0.2565], ["Ge", 0.7486, 0.2514, 0.2565], ["Ge", 0.5014, 0.4986, 0.2565], ["Ge", 0.7486, 0.7514, 0.2565], ["Ge", 0.3736, 0.1236, 0.2136], ["Ge", 0.3736, 0.6236, 0.2136], ["Ge", 0.8736, 0.1236, 0.2136], ["Ge", 0.8736, 0.6236, 0.2136], ["Si", 0.1264, 0.3764, 0.2136], ["Si", 0.1264, 0.8764, 0.2136], ["Si", 0.6264, 0.3764, 0.2136], ["Si", 0.6264, 0.8764, 0.2136], ["Si", 0.2486, 0.9986, 0.1716], ["Si", 0.2486, 0.4986, 0.1716], ["Si", 0.7486, 0.9986, 0.1716], ["Si", 0.7486, 0.4986, 0.1716], ["Ge", 0.0014, 0.2514, 0.1716], ["Ge", 0.0014, 0.7514, 0.1716], ["Ge", 0.5014, 0.2514, 0.1716], ["Ge", 0.5014, 0.7514, 0.1716], ["Ge", 0.1264, 0.1236, 0.1287], ["Ge", 0.3736, 0.3764, 0.1287], ["Ge", 0.1264, 0.6236, 0.1287], ["Ge", 0.3736, 0.8764, 0.1287], ["Ge", 0.6264, 0.1236, 0.1287], ["Ge", 0.8736, 0.3764, 0.1287], ["Ge", 0.6264, 0.6236, 0.1287], ["Ge", 0.8736, 0.8764, 0.1287], ["Ge", 0.0078, 0.9958, 0.0848], ["Ge", 0.2469, 0.2521, 0.0801], ["Ge", 0.992, 0.5001, 0.0833], ["Ge", 0.2489, 0.7524, 0.0865], ["Ge", 0.4954, 0.0057, 0.0823], ["Ge", 0.7429, 0.2563, 0.0842], ["Ge", 0.5001, 0.4975, 0.086], ["Ge", 0.7492, 0.7526, 0.0866], ["Ge", 0.3882, 0.1399, 0.0312], ["Ge", 0.3524, 0.6037, 0.0468], ["Ge", 0.8622, 0.1122, 0.0471], ["Ge", 0.8738, 0.6386, 0.0401], ["Si", 0.0996, 0.3661, 0.0386], ["Si", 0.15, 0.8888, 0.0409], ["Si", 0.6286, 0.3927, 0.0395], ["Si", 0.6178, 0.8678, 0.0448], ["Si", 0.2336, 0.0384, 0.9914], ["Si", 0.215, 0.4993, 0.0011], ["Si", 0.7617, 0.968, 0.0069], ["Si", 0.715, 0.5483, 0.9996], ["Ge", 0.9764, 0.2116, 0.9943], ["Ge", 0.0489, 0.7383, 0.0034], ["Ge", 0.5416, 0.2656, 0.9875], ["Ge", 0.4907, 0.7242, 0.0104], ["N", 0.8462, 0.9023, 0.6443], ["N", 0.9619, 0.038, 0.4753], ["O", 0.4748, 0.0044, 0.9036], ["O", 0.0986, 0.5335, 0.4651], ["O", 0.4854, 0.373, 0.6455], ["Si", 0.722, 0.4885, 0.8423], ["O", 0.9943, 0.2481, 0.5079], ["N", 0.9663, 0.9982, 0.9142], ["Si", 0.064, 0.9643, 0.5627], ["N", 0.7839, 0.0779, 0.6079], ["O", 0.7291, 0.9134, 0.5114], ["O", 0.9927, 0.7353, 0.6041], ["O", 0.7971, 0.5221, 0.9602], ["Si", 0.3564, 0.6971, 0.7931], ["Si", 0.8175, 0.5285, 0.6408], ["Si", 0.7219, 0.1766, 0.9534], ["O", 0.4839, 0.3357, 0.5177], ["Si", 0.6393, 0.828, 0.5381], ["N", 0.0419, 0.8088, 0.8459], ["Si", 0.6417, 0.5897, 0.5054], ["N", 0.9776, 0.5393, 0.7451], ["O", 0.8818, 0.2674, 0.5818], ["Si", 0.0951, 0.6539, 0.9308], ["N", 0.4516, 0.2388, 0.7791], ["Si", 0.7187, 0.2107, 0.8318], ["N", 0.8457, 0.9425, 0.8046], ["Si", 0.6177, 0.3539, 0.6667], ["N", 0.2502, 0.0179, 0.9375], ["N", 0.2419, 0.4244, 0.6331], ["O", 0.5863, 0.5334, 0.8367], ["O", 0.4057, 0.0131, 0.7987], ["O", 0.046, 0.5554, 0.8271], ["Si", 0.179, 0.8728, 0.8304], ["N", 0.35, 0.3972, 0.4546], ["N", 0.7394, 0.2688, 0.4854], ["O", 0.5407, 0.6469, 0.6188], ["N", 0.1138, 0.9692, 0.7965], ["N", 0.6976, 0.7462, 0.8373], ["Si", 0.6995, 0.791, 0.8884], ["Si", 0.9316, 0.685, 0.7303], ["N", 0.4029, 0.5691, 0.6836], ["Si", 0.8851, 0.3313, 0.4927], ["O", 0.1578, 0.855, 0.5679], ["O", 0.2719, 0.4143, 0.9664], ["O", 0.0302, 0.0241, 0.6063], ["O", 0.5016, 0.8144, 0.5172], ["Si", 0.5005, 0.9197, 0.6795], ["O", 0.1733, 0.647, 0.8893], ["Si", 0.1159, 0.6734, 0.8431], ["Si", 0.9454, 0.5091, 0.7956], ["Si", 0.9187, 0.8649, 0.9363], ["N", 0.7017, 0.4843, 0.6732], ["O", 0.6925, 0.0434, 0.972], ["Si", 0.5885, 0.2711, 0.7561], ["Si", 0.718, 0.8889, 0.82], ["O", 0.4238, 0.5281, 0.92], ["N", 0.271, 0.6958, 0.4829], ["N", 0.5836, 0.1332, 0.8406], ["O", 0.811, 0.5499, 0.8086], ["Si", 0.8428, 0.5995, 0.9207], ["N", 0.3298, 0.144, 0.8599], ["N", 0.0433, 0.7884, 0.9487], ["N", 0.7816, 0.6749, 0.6319], ["O", 0.9044, 0.439, 0.525], ["O", 0.6995, 0.2796, 0.6363], ["N", 0.6501, 0.8562, 0.5895], ["Si", 0.7133, 0.9512, 0.6234], ["N", 0.8627, 0.3224, 0.7171], ["Si", 0.9662, 0.4337, 0.7077], ["N", 0.8751, 0.8469, 0.4523], ["O", 0.612, 0.9829, 0.6582], ["N", 0.0649, 0.419, 0.5908], ["Si", 0.2025, 0.233, 0.8672], ["Si", 0.9125, 0.0362, 0.6349], ["O", 0.5862, 0.2646, 0.7061], ["Si", 0.9237, 0.4038, 0.5725], ["O", 0.2693, 0.3519, 0.8893], ["N", 0.413, 0.824, 0.6594], ["O", 0.4464, 0.7216, 0.8314], ["O", 0.0804, 0.6528, 0.5333], ["N", 0.0724, 0.3243, 0.6902], ["N", 0.095, 0.1024, 0.9822], ["N", 0.5845, 0.5063, 0.741], ["N", 0.6454, 0.4152, 0.7611], ["N", 0.8721, 0.2083, 0.945], ["N", 0.5886, 0.6155, 0.9821], ["N", 0.6702, 0.6797, 0.5462], ["Si", 0.6726, 0.5963, 0.7091], ["N", 0.354, 0.3747, 0.7154], ["Si", 0.478, 0.9227, 0.7688], ["Si", 0.3383, 0.2604, 0.7462], ["Si", 0.0684, 0.1324, 0.4943], ["O", 0.1239, 0.0662, 0.5342], ["O", 0.5876, 0.7054, 0.695], ["Si", 0.4417, 0.1374, 0.8216], ["O", 0.4016, 0.8039, 0.7618], ["N", 0.9106, 0.3615, 0.7962], ["N", 0.8199, 0.7554, 0.918], ["O", 0.2422, 0.157, 0.7494], ["O", 0.4865, 0.984, 0.7231], ["N", 0.5787, 0.7023, 0.8996], ["Si", 0.7514, 0.2185, 0.5958], ["Si", 0.6635, 0.7018, 0.5993], ["O", 0.9697, 0.7654, 0.769], ["O", 0.6684, 0.4592, 0.5234], ["N", 0.2625, 0.4829, 0.533], ["N", 0.6912, 0.9375, 0.874], ["Si", 0.4747, 0.6901, 0.6621], ["N", 0.715, 0.2158, 0.7787], ["Si", 0.3575, 0.3994, 0.9266], ["N", 0.359, 0.5612, 0.7745], ["O", 0.6096, 0.9125, 0.7871], ["Si", 0.6316, 0.3211, 0.52], ["O", 0.1758, 0.1739, 0.464], ["O", 0.4181, 0.7432, 0.961], ["Si", 0.3639, 0.4322, 0.6646], ["O", 0.2076, 0.6301, 0.5955], ["O", 0.8644, 0.8936, 0.9832], ["Si", 0.1318, 0.1124, 0.7808], ["N", 0.088, 0.1791, 0.8984], ["O", 0.4591, 0.3047, 0.9414], ["Si", 0.8729, 0.926, 0.4979], ["Si", 0.3341, 0.0185, 0.893], ["Si", 0.4227, 0.5151, 0.7334], ["O", 0.8172, 0.4748, 0.5952], ["N", 0.1443, 0.6151, 0.9791], ["Si", 0.9736, 0.874, 0.8027], ["Si", 0.9321, 0.1461, 0.8965], ["Si", 0.0853, 0.4057, 0.6444], ["N", 0.871, 0.1766, 0.8483], ["N", 0.0014, 0.1611, 0.7595], ["O", 0.7053, 0.3468, 0.8474], ["O", 0.2699, 0.9167, 0.8658], ["N", 0.8985, 0.3732, 0.4432], ["O", 0.9822, 0.5702, 0.9185], ["Si", 0.5687, 0.6721, 0.8477], ["N", 0.2231, 0.735, 0.8126], ["N", 0.6826, 0.6438, 0.4607], ["Si", 0.5008, 0.6418, 0.9378], ["O", 0.4176, 0.8135, 0.4454], ["N", 0.9794, 0.7339, 0.6861], ["O", 0.7749, 0.5331, 0.885], ["Si", 0.3867, 0.4384, 0.5041], ["N", 0.4786, 0.5724, 0.4899], ["Si", 0.1742, 0.5886, 0.5025], ["Si", 0.4226, 0.7257, 0.488], ["Si", 0.9734, 0.2142, 0.7105], ["Si", 0.1088, 0.7211, 0.5769], ["Si", 0.6007, 0.0509, 0.8843], ["Si", 0.9058, 0.7629, 0.6439], ["Si", 0.9718, 0.2301, 0.809], ["Si", 0.7926, 0.3405, 0.7622], ["O", 0.9477, 0.1156, 0.6751], ["O", 0.785, 0.6577, 0.73], ["O", 0.6691, 0.1594, 0.9081], ["N", 0.958, 0.4938, 0.6599], ["O", 0.944, 0.9075, 0.5409], ["N", 0.1246, 0.2243, 0.8204], ["Si", 0.1019, 0.0603, 0.9312], ["O", 0.6532, 0.2413, 0.5603], ["Si", 0.2043, 0.4863, 0.5847]]}, "definitions": "The barrier for holes is the channel's valence edge less the insulator's, and that for electrons is the insulator's conduction edge less the channel's. By our own rule, the glass's valence edge passes over one filled level for every 20 anions, which in oxides usually puts it 0.2 to 0.7 eV under the highest, and with nitrogen can put it further. Its conduction edge passes over up to as many empty levels that are spread over fewer than ten atoms.", "notes_on_the_results": {"why_null": "Most of this design's stacks have no gap, so charge can cross their interfaces and pin the line-up. The mean barriers are left null, as are those of each stack with no gap."}, "run_times": ["r²SCAN and HSE06 on the channel's crystal in our DFT code (8 atoms): 227 s on 16 vCPUs (AMD EPYC).", "melt, quench and vibrations of the glass with PET-MAD, 6 runs (125 atoms): 1,807 to 3,124 s each on 4 vCPUs (AMD EPYC).", "r²SCAN relaxation of the glass in our DFT code, 5 runs (125 atoms): 89 to 434 s each on 16 vCPUs (AMD EPYC).", "levels of the glass in our DFT code, once with HSE06 and twice with dielectric-dependent PBE0, 5 runs (125 atoms): 281 to 481 s each on 16 vCPUs (AMD EPYC, Intel Xeon).", "r²SCAN relaxation of the glass in our DFT code, with no result: 279 s on 16 vCPUs (AMD EPYC).", "melt and quench of the insulator on the channel with PET-MAD, 10 runs (249 atoms): 1,032 to 2,041 s each on 16 vCPUs (AMD EPYC).", "r²SCAN relaxation of the stack in our DFT code, 10 runs (249 atoms): 217 to 442 s each on 16 vCPUs (AMD EPYC, Intel Xeon)."]}